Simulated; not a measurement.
{"formula": "C10H8CoN14", "space_group": "C2/c", "property": "effective masses", "method": {"name": "r²SCAN+rVV10 without spin–orbit coupling or phonons, as the bare bands' conductivity masses, averaged over each edge's carriers at 300 K", "program": "The DFT code and BoltzTraP2 26.3.1"}, "notes": ["The layers lie in the bc plane.", "A carrier's mass is the harmonic mean over directions.", "The distance to the next band is the least at one k-point, among the states within 0.1 eV of the edge.", "The moments are held in their order, which a real crystal may have lost at 300 K. Another order, even of nearly the same energy, can halve or double a heavy mass.", "Values are capped at 50 mₑ. A heavier mass is only rough, and the interpolation's noise can make it far too light.", "Coordinates of k are in the reciprocal axes of the conventional cell.", "The remaining notes are on the crystal's structure and ground state.", "Without a U, the gap in r²SCAN+rVV10 of a compound with moments on an open d shell can be several times too narrow.", "r²SCAN+rVV10 can choose the wrong magnetic order, or give one to a crystal that really has none."], "caution": "Some of these results are doubtful; see the notes after them.", "values": {"electron_mass_mₑ": "over 50", "electron_masses_by_direction_mₑ": {"at 2° from c": "over 50", "along b": "over 50", "at 2° from the normal to the bc plane": "over 50"}, "electron_mass_within_layers_mₑ": "over 50", "electron_density_of_states_mass_mₑ": 18, "effective_density_of_conduction_states_at_300_K_per_cm3": 1.9e+21, "conduction_bottom_at": "zone-boundary point k = (0.5, 0.5, 0)", "distance_to_the_next_conduction_band_of_its_spin_eV": 0.38, "hole_mass_mₑ": 41, "hole_masses_by_direction_mₑ": {"at 11° from a": 29, "along b": 33, "at 11° from the normal to the ab plane": "over 50"}, "hole_mass_within_layers_mₑ": 40, "hole_density_of_states_mass_mₑ": 11, "effective_density_of_valence_states_at_300_K_per_cm3": 9.2e+20, "valence_top_at": "Γ", "distance_to_the_next_valence_band_of_its_spin_eV": 0.01}, "structure": {"cell": {"a": 14.563, "b": 8.767, "c": 13.333, "beta": 119.99}, "sites": [["Co", "4c", 0.25, 0.25, 0], ["C", "8f", 0.0297, 0.1154, 0.8939], ["C", "8f", 0.0483, 0.0025, 0.6522], ["C", "8f", 0.0811, 0.1749, 0.4116], ["C", "8f", 0.1307, 0.4212, 0.7561], ["C", "8f", 0.1385, 0.4377, 0.1167], ["N", "8f", 0.0242, 0.143, 0.1448], ["N", "8f", 0.087, 0.4847, 0.6552], ["N", "8f", 0.1101, 0.3207, 0.425], ["N", "8f", 0.1312, 0.076, 0.9446], ["N", "8f", 0.1594, 0.0685, 0.4553], ["N", "8f", 0.1587, 0.3575, 0.8435], ["N", "8f", 0.1754, 0.3667, 0.0719], ["H", "8f", 0.0129, 0.2359, 0.8905], ["H", "8f", 0.0526, 0.401, 0.3945], ["H", "8f", 0.132, 0.033, 0.6972], ["H", "8f", 0.1875, 0.3542, 0.4655]], "relaxed_in": "r²SCAN+rVV10", "starting_structure": "a measured one from the Crystallography Open Database"}, "ground_state": {"method": "r²SCAN+rVV10", "program": "dft", "energy_above_hull_meV_per_atom": 269, "magnetic_order": "antiferromagnetic", "kind_of_order_is_decided_in_this_method": false}, "notes_on_the_results": {"notes": ["The conduction band comes within 0.02 eV of its bottom at Γ too.", "Electrons, whose edge lies at the zone-boundary point k = (0.5, 0.5, 0): 66 mₑ at 2° from c, 310 along b and 1100 at 2° from the normal to the bc plane, with a harmonic mean of 160. Within the layers the mass runs from 66 mₑ along c to 310 along b, with a harmonic mean of 110. Their band comes within 0.02 eV of that edge at Γ, where the gap counts as direct. Their density-of-states mass, with all bands and valleys, is 17.7 mₑ. At the edge's own wavevector, the next band of its spin lies 0.43 eV higher. Among the states within 0.1 eV of the edge, that vertical distance falls to about 0.38 eV.", "Holes, whose edge lies at Γ: 28.9 mₑ at 11° from a, 32.6 along b and 110 at 11° from the normal to the ab plane, with a harmonic mean of 40.5. Within the layers the mass runs from 32.6 mₑ along b to 51 along c, with a harmonic mean of 39.7, or 39.5 with the heavier counted as 50. Their density-of-states mass, with all bands and valleys, is 11.0 mₑ. At the edge's own wavevector, the next band of its spin lies 0.05 eV lower. Among the states within 0.1 eV of the edge, that vertical distance falls to about 0.01 eV.", "HSE06 puts the conduction bottom at zone-boundary point k = (1, 0, 0), so the electrons' masses may differ from these.", "The gap of these bands, 1.53 eV, is well under HSE06's, 3.46, but HSE06 can overstate the gaps of such compounds, so either may be the nearer.", "The remaining notes are on the crystal's structure and ground state.", "The magnetic order is undecided, since the lowest states are too close to rank with confidence.", "The gap depends on the order: in r²SCAN+rVV10 and on the same k-points, another state, with a net moment of 3.0 μB per formula unit, has a gap that is 0.28 eV narrower."], "on_the_method": {"known_error": "We have no test on magnets or on bands as narrow as its electrons' and holes', whose masses depend strongly on the functional, and whose real carriers often hop as small polarons."}}, "run_times": {"this_property": ["r²SCAN+rVV10 single point with band energies, 4 runs (66 atoms, 63 k-points, spin-polarised): from 71 s (bands at 38 k-points) to 7.3 min (bands at 320 k-points) on 16 vCPUs (AMD EPYC), summing to 18 min.", "BoltzTraP2, band interpolation and Boltzmann transport (66 atoms, 12 bands, 70 irreducible k-points): 3 s on 4 vCPUs (Intel Xeon).", "Together these used 4.7 vCPU-hours."]}}